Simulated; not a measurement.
{"formula": "CrP2F", "space_group": "Cmcm", "property": "electric field gradients and quadrupole couplings", "method": {"name": "r²SCAN", "program": "dft", "known_error": "In our tests on 74 crystals, none a known magnet or with a U, 83 quadrupole couplings lay typically 10% from the measured ones, but small ones can be far off, and in four salts with nearly degenerate d orbitals Fe's Mössbauer splittings were mostly 1.6 to 3 times too large."}, "notes": ["The gradients are for atoms at rest. Vzz is the tensor's principal value of largest size. A coupling is the size of eQVzz/h, for the isotope's tabulated quadrupole moment Q (Stone, IAEA, INDC(NDS)-0833, 2021).", "The gradients are those of the magnetic state, whose order, uneven filling of the orbitals or slight distortion can give a site a gradient or an asymmetry that the structure's symmetry forbids. Where it makes a site's atoms differ, the largest is given. An NQR line leaves out the hyperfine field of that order, which would split it.", "The remaining notes are on the crystal's structure and ground state.", "r²SCAN can give a metal moments that are too large, or that the real one lacks, and can choose the wrong order."], "caution": "Some of these results are doubtful; see the notes after them.", "structure": {"cell": {"a": 4.062, "b": 5.323, "c": 11.687}, "sites": [["Cr", "4c", 0, 0.1909, 0.25], ["P", "8f", 0, 0.1941, 0.0351], ["F", "4c", 0, 0.7111, 0.25]], "relaxed_in": "r²SCAN", "starting_structure": "a calculated one from the Alexandria database"}, "values": {"sites": {"Cr": {"Vzz_1e21_V_per_m2": -3.74, "asymmetry": 0.34, "Vzz_axis": "along c", "isotope": "53Cr", "quadrupole_coupling_size_MHz": 13.6, "highest_NQR_line_MHz": 6.92}, "P": {"Vzz_1e21_V_per_m2": -9.54, "asymmetry": 0.46}, "F": {"Vzz_1e21_V_per_m2": 10.2, "asymmetry": 0.71}}}, "ground_state": {"method": "r²SCAN", "program": "dft", "energy_above_hull_meV_per_atom": 366, "magnetic_order": "antiferromagnetic"}, "notes_on_the_results": {"notes": ["By Löwdin's projections, Cr's d orbitals hold 4.63 electrons, and dxy + dx²−y² − (dxz + dyz)/2 − dz² is +0.05, with z along the axis of Vzz. These counts move charge from anions to cations, so they compare only between sites with like neighbours, and to about 0.03 electron. A positive imbalance makes Vzz more positive, but uneven p orbitals, which aren't counted, often outweigh it.", "At P and F, a coarser mesh of k-points may change the gradient by up to a quarter, or by 0.04 × 10²¹ V/m² where it is small.", "The remaining notes are on the crystal's structure and ground state.", "The crystal's relaxation began in space group I-42d with 8 atoms in the primitive cell, and didn't keep that symmetry.", "Against the structure on which the magnetic orders were first compared, the lowest one's relaxation strains the crystal by up to 21.0% and shifts atoms by up to 0.87 Å."]}, "run_times": {"this_property": ["r²SCAN single point with electric field gradients, 2 runs (16 atoms, spin-polarised): 35 s (378 k-points) and 59 s (720 k-points) on 16 vCPUs (AMD EPYC).", "r²SCAN single point (16 atoms, 378 k-points, spin-polarised): 49 s on 16 vCPUs (AMD EPYC).", "Together these used 38 vCPU-minutes."]}}